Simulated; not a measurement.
{"formula": "WMn3Pt12", "space_group": "P4/mmm", "property": "plasma frequency and Fermi velocity", "method": {"name": "r²SCAN", "program": "The DFT code and BoltzTraP2 26.3.1", "known_error": "In our tests on 28 metals, its plasma frequencies missed the measured ones by 13% in the median and were mostly too high, most of all in the magnets Fe and FeSn, at 1.7 and 2.6 times the measured."}, "notes": ["BoltzTraP2 interpolated the bands from 1377 irreducible k-points. The sums over the Fermi surface are at 300 K, without spin–orbit coupling. The plasma frequency is Drude's, unscreened. All electrons are taken to have one mean free path λ, which isn't calculated. Correlations that make electrons heavier are left out.", "These are the figures of the magnetic order that is given, and can change much with that order.", "The remaining notes are on the crystal's structure and ground state.", "r²SCAN can give a metal moments that are too large, or that the real one lacks, and can choose the wrong order."], "caution": "The crystal's structure or ground state is in some doubt; see the notes after the results.", "structure": {"cell": {"a": 3.923, "c": 15.67}, "sites": [["W", "1a", 0, 0, 0], ["Mn", "1b", 0, 0, 0.5], ["Mn", "2g", 0, 0, 0.2548], ["Pt", "1c", 0.5, 0.5, 0], ["Pt", "1d", 0.5, 0.5, 0.5], ["Pt", "2h", 0.5, 0.5, 0.2493], ["Pt", "4i", 0, 0.5, 0.1224], ["Pt", "4i", 0, 0.5, 0.3756]], "relaxed_in": "r²SCAN", "starting_structure": "a calculated one from the Alexandria database"}, "values": {"plasma_frequency_eV": 3.43, "rms_fermi_velocity_1e5_m_per_s": 3.11, "resistivity_times_mean_free_path_1e-16_ohm_m2": 15.0, "lowest_plasma_frequency_eV": 2.56, "highest_plasma_frequency_eV": 3.79, "resistivity_times_mean_free_path_along_best_axis_1e-16_ohm_m2": 12.6, "resistivity_times_mean_free_path_along_worst_axis_1e-16_ohm_m2": 24.6, "spin_polarisation_of_current_percent": 10}, "ground_state": {"method": "r²SCAN", "program": "dft", "energy_above_hull_meV_per_atom": 7, "magnetic_order": "ferromagnetic", "kind_of_order_is_decided_in_this_method": false}, "notes_on_the_results": {"notes": ["The plasma frequency is 3.79 eV in the ab plane and 2.56 along c, with a root mean square of 3.43.", "The resistivity times λ is 12.6 × 10⁻¹⁶ Ω m² in the ab plane and 24.6 along c, with a harmonic mean of 15.0.", "The mean plasma frequency is 2.54 eV for the majority spin and 2.30 eV for the minority spin, which add in squares. In these sums the two spins have 0.39 and 0.31 states per eV and atom, with root-mean-square velocities of 3.10 and 3.13 × 10⁵ m/s. With one relaxation time, the current's spin polarisation is 10%, in favour of the majority spin.", "The remaining notes are on the crystal's structure and ground state.", "The magnetic order is undecided, since the lowest states are too close to rank with confidence."]}, "run_times": {"this_property": ["r²SCAN single point with band energies, 20 runs (16 atoms, 1,152 k-points, spin-polarised): from 1.7 min (bands at 225 k-points) to 4.1 min (bands at 196 k-points) on 16 vCPUs (Intel Xeon), summing to 49 min.", "BoltzTraP2, band interpolation and Boltzmann transport, 5 runs (16 atoms): from 5 s (25 bands, 44 irreducible k-points) to 21 s (26 bands, 1,377 irreducible k-points) on 4 vCPUs (AMD EPYC), summing to 51 s.", "Together these used 13 vCPU-hours."]}}